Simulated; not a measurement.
{"formula": "Dy3Ga5O12", "space_group": "Ia-3d", "property": "effective masses", "method": {"name": "r²SCAN without spin–orbit coupling or phonons, as the bare bands' conductivity masses, averaged over each edge's carriers at 300 K", "program": "Our DFT code and BoltzTraP2 26.3.1"}, "notes": ["The distance to the next band is the least at one k-point, among the states within 0.1 eV of the edge.", "Real 4f levels, which are left out, can lie within the gap, and then take the place of a band edge.", "The remaining notes are on the crystal's structure and ground state.", "Dy is calculated as trivalent, with its 4f electrons held in the core, so their moment and levels are left out. Its PAW file is pslibrary's, regenerated with an added f projector that was set by agreement with VASP.", "The gap in r²SCAN is usually too narrow, but the 4f levels that are left out, above all Pr's and Tb's, can really lie inside a wide gap, and make the real one narrower still."], "caution": "Some of these results are doubtful; see the notes after them.", "values": {"electron_mass_mₑ": 0.34, "electron_density_of_states_mass_mₑ": 0.33, "effective_density_of_conduction_states_at_300_K_per_cm3": 4.8e+18, "conduction_bottom_at": "Γ", "distance_to_the_next_conduction_band_eV": 1.19, "hole_mass_mₑ": 5.5, "hole_density_of_states_mass_mₑ": 11, "effective_density_of_valence_states_at_300_K_per_cm3": 9.5e+20, "valence_top_at": "Γ", "distance_to_the_next_valence_band_eV": 0.0}, "structure": {"cell": {"a": 12.267}, "sites": [["Dy", "24c", 0.125, 0, 0.25], ["Ga", "16a", 0, 0, 0], ["Ga", "24d", 0.375, 0, 0.25], ["O", "96h", 0.0276, 0.0556, 0.6499]], "relaxed_in": "r²SCAN", "starting_structure": "a measured one from the Crystallography Open Database"}, "ground_state": {"method": "r²SCAN", "program": "our DFT code", "energy_above_hull_meV_per_atom": 0, "magnetic_order_without_4f_moments": "none"}, "notes_on_the_results": {"notes": ["Three bands meet at the valence top, to within 5 meV."], "on_the_method": {"known_error": "We have no test on bands as narrow as its holes', whose masses depend strongly on the functional, and whose real carriers often hop as small polarons."}}, "run_times": {"this_property": ["Our DFT code, r²SCAN single point with band energies, 7 runs (80 atoms, 3×3×3 k-mesh): from 25 s (bands at 8 k-points) to 8.6 min (bands at 320 k-points) on 16 vCPUs (Intel Xeon), summing to 21 min.", "BoltzTraP2, band interpolation and Boltzmann transport (80 atoms, 25 bands, 105 irreducible k-points): 6 s on 4 vCPUs (Intel Xeon).", "Together these used 5.7 vCPU-hours."]}}